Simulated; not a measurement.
{"formula": "RbGaH2AsO4F3", "space_group": "C2/c", "property": "dielectric response", "method": {"name": "r²SCAN perturbation theory, at 0 K", "program": "dft"}, "notes": ["Harmonic stretches of bonds to H lie several per cent above the real ones.", "Any group that turns in the real crystal, and would add to the static permittivity, is held here in one orientation.", "The indices and the reflectance, at normal incidence, hold well below the gap and above the vibrations, and the polarisability is by Clausius and Mossotti's relation. A single permittivity is a mean over directions, and the single index and the reflectance follow from the mean electronic permittivity. The principal indices are listed lowest first, and the birefringence is their spread.", "Tensors have x along a and y in the plane of a and b, and a Born tensor is that of the atom at its site's listed position, with a row for each direction of the field. An element's sites are numbered in the structure's order.", "The listed frequencies are harmonic, at Γ and transverse, with each degenerate set given once. Stability away from Γ wasn't calculated.", "The remaining notes are on the crystal's structure and ground state.", "The gap in r²SCAN is typically 20 to 30% too narrow, by our tests."], "values": {"static_permittivity": 6.33, "electronic_permittivity": 2.31, "ionic_permittivity": 4.02, "refractive_index": 1.52, "principal_refractive_indices": [1.493, 1.52, 1.547], "birefringence": 0.055, "reflectance_below_the_gap": 0.043, "electronic_polarisability_Å3_per_formula_unit": 11.6, "static_permittivity_tensor": [[5.57, 0, 0.28], [0, 5.81, 0], [0.28, 0, 7.61]], "electronic_permittivity_tensor": [[2.39, 0, -0.02], [0, 2.31, 0], [-0.02, 0, 2.23]], "born_charges_e": [{"site": "Rb", "mean": 1.28, "tensor": [[1.37, 0.09, -0.08], [0.05, 1.27, 0.11], [-0.08, 0.02, 1.2]]}, {"site": "Ga", "mean": 3.16, "tensor": [[2.94, -0.51, -0.34], [-0.04, 3.29, 0.38], [-0.08, 0.41, 3.26]]}, {"site": "H", "mean": 0.68, "tensor": [[1.41, 0.05, -0.05], [0.36, 0.32, -0.03], [0.22, -0.02, 0.31]]}, {"site": "As", "mean": 3.2, "tensor": [[3.32, 0, 0.32], [0, 3.28, 0], [-0.15, 0, 2.99]]}, {"site": "O1", "mean": -1.47, "tensor": [[-1.41, 0.25, 0.28], [0.25, -1.7, -0.5], [0.34, -0.55, -1.3]]}, {"site": "O2", "mean": -1.24, "tensor": [[-1.6, -0.3, -0.29], [-0.48, -1.14, -0.31], [-0.36, -0.28, -0.99]]}, {"site": "F1", "mean": -1.2, "tensor": [[-1.04, 0, 0.47], [0, -0.95, 0], [0.43, 0, -1.61]]}, {"site": "F2", "mean": -1.19, "tensor": [[-1.69, -0.25, -0.13], [-0.27, -0.93, 0], [-0.26, -0.01, -0.94]]}], "infrared_active_frequencies_cm-1": [28, 47, 71, 79, 83, 85, 105, 113, 136, 146, 156, 179, 196, 202, 216, 219, 240, 265, 278, 295, 301, 337, 350, 368, 461, 476, 481, 490, 514, 683, 697, 764, 782, 884, 893, 1217, 1229, 3197, 3224], "permittivity_that_each_adds": [0.7, 0.2, 0.1, 0.19, 0.17, 0.01, 0.08, 0.11, 0.28, 0.0, 0.03, 0.02, 0.06, 0.41, 0.35, 0.01, 0.18, 0.02, 0.02, 0.02, 0.12, 0.12, 0.03, 0.04, 0.09, 0.26, 0.0, 0.09, 0.01, 0.03, 0.03, 0.01, 0.03, 0.05, 0.06, 0.01, 0.01, 0.04, 0.0], "other_optical_frequencies_cm-1": [68, 75, 95, 106, 156, 169, 175, 191, 225, 237, 244, 297, 305, 346, 348, 380, 388, 463, 511, 519, 721, 726, 769, 795, 893, 907, 1223, 1229, 3194, 3212], "highest_polar_longitudinal_frequency_cm-1": 3281}, "structure": {"cell": {"a": 11.887, "b": 8.628, "c": 7.281, "beta": 120.76}, "sites": [["Rb", "4c", 0.25, 0.25, 0], ["Ga", "4a", 0, 0, 0], ["H", "8f", 0.2014, 0.4123, 0.4188], ["As", "4e", 0, 0.3022, 0.25], ["O", "8f", 0.0645, 0.2001, 0.132], ["O", "8f", 0.1214, 0.4236, 0.4286], ["F", "4e", 0, 0.9173, 0.25], ["F", "8f", 0.1735, 0.0661, 0.6095]], "relaxed_in": "r²SCAN", "starting_structure": "a calculated one from the Materials Cloud three-dimensional crystals database, as copied in the data set Massive Atomic Diversity"}, "ground_state": {"method": "r²SCAN", "program": "dft", "energy_above_hull_meV_per_atom": 0, "magnetic_order": "none"}, "notes_on_the_results": {"notes": ["Of the 4.02 that the ions add to the mean permittivity, 0.70 comes from the vibration at 28 cm⁻¹ (kinetic energy 59% Rb and 27% O), 0.41 from that at 202 cm⁻¹ (54% F and 29% Ga) and 0.35 from that at 216 cm⁻¹ (36% Ga, 29% O and 25% F). The polar vibrations' mean frequency, weighted by what each adds and taken over inverse squares, is 59 cm⁻¹.", "The lowest optical vibration's kinetic energy is 59% Rb and 27% O, and the highest one's 94% H.", "The structure's symmetry forbids piezoelectricity."], "on_the_method": {"known_error": "In our tests against measurements, in r²SCAN, electronic permittivities of main-group and closed-shell compounds were typically 4% too high (65 crystals), and static ones under 20 were 4% off (85, mostly measured at room temperature), but no tested crystal was molecular or hydrogen-bonded."}}, "run_times": {"this_property": ["r²SCAN DFPT Γ-point phonons, permittivity and Born charges with their ground state (24 atoms, 36 k-points, further k-points of its own for the field's response): 85 s on 16 vCPUs (Intel Xeon)."]}}